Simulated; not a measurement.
{"formula": "Ba3In2O5Cl2", "space_group": "I4/mmm", "property": "band gap under pressure", "method": {"name": "r²SCAN, from cells of slightly less and more volume with the shape and atoms relaxed, at 0 K", "program": "dft", "known_error": "In our tests of r²SCAN on nine mostly stiff crystals without moments, the gap's dE/d ln V was on average 1.0 eV from the measured one and its dE/dP 7 meV per GPa, though a soft crystal's error per GPa can be many times that."}, "notes": ["The remaining notes are on the crystal's structure and ground state.", "The gap of an oxide of Zn, Cd, In or tetravalent Sn in r²SCAN is often half the real one."], "structure": {"cell": {"a": 4.254, "c": 25.125}, "sites": [["Ba", "2a", 0, 0, 0], ["Ba", "4e", 0, 0, 0.1605], ["In", "4e", 0, 0, 0.4177], ["O", "2b", 0, 0, 0.5], ["O", "8g", 0, 0.5, 0.0933], ["Cl", "4e", 0, 0, 0.2952]], "relaxed_in": "r²SCAN", "starting_structure": "a measured one from the Crystallography Open Database"}, "values": {"gap_slope_with_pressure_meV_per_GPa": 61.1, "gap_slope_with_log_volume_eV": -4.16, "least_direct_gap_slope_with_log_volume_eV": -5.91, "hydrostatic_bulk_modulus_GPa": 68.2}, "ground_state": {"method": "r²SCAN", "program": "dft", "energy_above_hull_meV_per_atom": 0, "band_gap_eV": 2.18, "magnetic_order": "none"}, "notes_on_the_results": {"notes": ["With 2% less and more volume (steps of 0.02 in ln V), and the shape and atoms relaxed, the pressure changes by +1.50 and −1.23 GPa, which is a bulk modulus of 68.2 GPa. Each 1% of volume changes a by 0.19% and c by 0.61%.", "The r²SCAN gap changes by +90 meV when squeezed and by −76 meV when stretched, so dE/d ln V is −4.16 eV and dE/dP is 61.1 meV per GPa.", "The least direct gap changes by +126 meV when squeezed and by −110 meV when stretched, so its dE/d ln V is −5.91 eV and its dE/dP is 86.7 meV per GPa."]}, "run_times": {"this_property": ["r²SCAN relaxation in a fixed cell, 7 runs (12 atoms, 243 k-points): from 9 s to 15 s (both of those: 4 steps) on 16 vCPUs (AMD EPYC), summing to 87 s.", "r²SCAN single point with band energies, 3 runs (12 atoms, 49 k-points, bands at 27 k-points): 11 to 18 s each on 4 vCPUs (AMD EPYC), summing to 41 s.", "Together these used 26 vCPU-minutes."]}}